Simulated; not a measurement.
{"formula": "Zr2CoAl3", "space_group": "R-3m", "property": "Bader charges", "method": {"name": "r²SCAN, with Bader's analysis of the density", "program": "our DFT code", "known_error": "In our tests on over 100 crystals, our DFT code's and VASP's mean charges of an element differed by 0.01 e in the median, and by about 0.3 e at most, in perchlorates, where our DFT code's match a calculation with all the electrons."}, "notes": ["A Bader charge is not an oxidation state: in a salt it's usually smaller, and in an alloy it also counts how the atoms share the space.", "Our own script averages the atoms' charges, and gives any maximum of the density on a bond between two like atoms of a non-metal or metalloid to those atoms.", "Electrons between the atoms, as in an electride, count as an atom's unless the density has a maximum there.", "The remaining notes are on the crystal's structure and ground state.", "r²SCAN puts the magnetic metals Cr, Fe and Co too low in energy beside many of their compounds, so one that has been made can seem unstable, most of all where that element is among its competing phases.", "A non-collinear magnetic order, of which none was calculated, may be lower.", "r²SCAN can give a metal moments that are too large, or that the real one lacks, and can choose the wrong order."], "values": {"mean_charges_e": {"Zr": 1.15, "Co": -1.78, "Al": -0.17}, "mean_basin_volumes_Å3": {"Zr": 16.2, "Co": 20.6, "Al": 15.7}}, "structure": {"cell": {"a": 5.247, "c": 12.611}, "sites": [["Zr", "6c", 0, 0, 0.3733], ["Co", "3a", 0, 0, 0], ["Al", "9d", 0.5, 0, 0.5]], "relaxed_in": "r²SCAN", "starting_structure": "a calculated one from the Materials Project"}, "ground_state": {"method": "r²SCAN", "program": "our DFT code", "energy_above_hull_meV_per_atom": 16, "magnetic_order": "antiferromagnetic"}, "notes_on_the_results": {"notes": ["The remaining notes are on the crystal's structure and ground state.", "Another structure of this formula, one from Alexandria in space group P6_3/mmc, lies 12 meV per atom below the crystal."]}, "run_times": {"this_property": ["Our DFT code, r²SCAN single point with Bader charges (12 atoms, 512 k-points, spin-polarised): 28 s on 16 vCPUs (AMD EPYC)."]}}